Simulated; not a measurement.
{"formula": "YAg2", "space_group": "Imma", "property": "orbital make-up of the electronic states", "method": {"name": "r²SCAN, with Löwdin's projections of the states", "program": "our DFT code", "known_error": "In our tests on 61 crystals, our DFT code and VASP agreed within 0.05 eV on a centre and 1 point on a share nine times in ten, but another choice of orbitals often changes a share by 10 to 60% of itself, and typically moves a centre by 0.1 eV, or by 0.3 for an early metal's d and 0.7 for a metal's p."}, "notes": ["Our DFT code projects the states on free atoms' orbitals, made orthogonal by Löwdin's method, and our own script averages over energy, so counts and shares are approximate.", "A shell's centre is the mean energy of the middle 80% of its filled states, over all its element's atoms, and its marks are the means around their 10% and 90% points. Its count includes its share of the bonds, so a formally empty shell has one too.", "Energies are from the Fermi level, and states are counted down to −12 eV, or −17 for Y 4d. A shell may have gaps between its marks, so its centre is a mean and needn't be a level. Weight in a distant band can pull a mark far out, and the centre too.", "Densities of states are of both spins, and are converged to about 5%, except beside narrow peaks and in dips. Those at the Fermi level are averaged over about 0.1 eV, so beside a steep edge they take in its tail.", "The rest of the states lies in shells that aren't named, such as most elements' outer s, or in no orbital, as between the atoms. Most metals' empty p shells aren't projected on, so their neighbours' counts and shares take in part of that weight.", "The d shell of Y is wide enough to take in part of the neighbours' states, so its weight in the filled states and at the Fermi level can be too high."], "caution": "The crystal's structure or ground state is in some doubt; see the notes after the results.", "structure": {"cell": {"a": 4.722, "b": 6.952, "c": 8.014}, "sites": [["Y", "4e", 0, 0.25, 0.0409], ["Ag", "8h", 0, 0.0409, 0.6656]], "relaxed_in": "r²SCAN", "starting_structure": "a calculated one from the Alexandria database"}, "values": {"filled_shells": {"Y 4d": {"electrons_per_atom": 2.1, "centre_eV": -2.08, "lower_mark_eV": -5.6, "upper_mark_eV": -0.2}, "Ag 4d": {"electrons_per_atom": 9.8, "centre_eV": -5.16, "lower_mark_eV": -6.1, "upper_mark_eV": -4.0}}, "states_at_the_fermi_level_per_eV_per_atom": 0.66, "mean_states_per_eV_per_atom_in_ranges_from_the_fermi_level": {"−1.5 to 0 eV": 0.43, "−0.3 to 0 eV": 0.63, "0 to 0.3 eV": 0.67, "0 to 1.5 eV": 0.78}, "shares_at_the_fermi_level_percent": {"Y 4d": 62, "Ag 4d": 4, "the rest": 34}, "states_at_the_fermi_level_per_eV_per_atom_of_its_element": {"Y 4d": 1.21, "Ag 4d": 0.043}}, "ground_state": {"method": "r²SCAN", "program": "our DFT code", "energy_above_hull_meV_per_atom": 45, "magnetic_order": "none"}, "notes_on_the_results": {"notes": ["Within 1.5 eV of the Fermi level the density of states, per eV and atom and averaged over about 0.1 eV, is highest (1.11) at +0.80 eV. It stays above half of that from −0.38 to +1.38 eV. Within 1.5 eV of the Fermi level it is lowest (0.31) at the lower end of that range.", "The remaining notes are on the crystal's structure and ground state.", "The crystal lies 45 meV per atom above another structure of this formula, one from the Materials Project in space group I4/mmm."]}, "run_times": {"this_property": ["Our DFT code, r²SCAN single point with density of states (6 atoms, 9×9×9 k-mesh, 16×16×16 k-mesh for the density of states): 34 s on 16 vCPUs (Intel Xeon)."]}}